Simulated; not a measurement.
{"material": "amorphous Si₀.₇Hf₀.₃O₂ on GaAs", "family": "amorphous insulators on silicon, germanium and other cubic channels", "design": {"channel": "GaAs", "host": "Si", "guest": "Hf", "share": 0.3, "nitrogen": 0}, "what": "band alignment of amorphous Si₀.₇Hf₀.₃O₂ and GaAs(001), as the mean of 10 stacks", "method": "A stack is periodic, with two abrupt interfaces on GaAs(001), and has no native oxide, interlayer, hydrogen or fixed charge. Both of the channel's faces end in Ga. The insulator has just enough extra anions to take the electrons of the faces' cut bonds. The insulator was melted and quenched between the faces by the learned potential PET-MAD, with every mass set to 25 u, under restraints that keep the channel whole, its back bonds free of anions, the anions apart and the film unpolarised. Then r²SCAN relaxed it for up to about eight steps at one k-point, with the channel's inner planes held, and lined up the two sides by the potentials at their atoms. The insulator's edges are medians over 6 cells of the glass alone, which PET-MAD quenched and r²SCAN relaxed. They are from PBE0 with 1/ε∞ of exact exchange, in one snapshot of PET-MAD's zero-point and 300 K vibrations. The channel's edges are HSE06's at r²SCAN's lattice, with the valence edge raised as spin–orbit coupling raises r²SCAN's. The code is our DFT code, but for the channel's lattice and spin–orbit shift and the glass's ε∞, which are VASP's. The optical permittivity is from r²SCAN in VASP.", "check_against_measurements": {"summary": "This method failed its check, against internal photoemission from one group on 12 channels and photoemission from seven groups on silicon. Between channels, a change in the insulator's conduction edge over the channel's valence edge was 0.68 eV off (root mean square), where 0.5 was allowed and predicting no change gives 0.70. A change of insulator was 0.69 eV off for electrons, against 0.64, and 0.87 for holes, against 0.92. Without silica, both were about twice as far off as predicting no change. Against internal photoemission, the conduction edges of insulators other than silica lay 0.5 eV too low on silicon, on average, and 0.5 eV too high on germanium. Barriers for holes were 0.7 eV too high on average, and Al₂O₃'s and HfO₂'s on silicon 0.9 to 2.3 eV too high. Nine of the alloy channels weren't compared, SiGe among them. The channel's gap, which the barrier for electrons subtracts, is unchecked, as are the density, the permittivity and the bonds.", "properties": {}}, "caveats": ["The potential feels no long-range field, and it sets where the ions near the interface end up, and so the interface's dipole. Melting eight pairs again in r²SCAN moved their mean barriers by up to 0.7 eV, and the standard errors leave that out.", "A stack has a gap if r²SCAN gives it over 0.3 eV at its one k-point. The others are averaged in, and the mean is unsound if they are the majority.", "By our own rule, a cell is partly crystallised if its cations' strongest Bragg peak is over half a perfect crystal's. Glassy ones have 0.15 to 0.4 of it, and some lie between.", "The hybrid's gaps of these glasses can miss those of real films by about 2 eV either way. Silica's is 9.9 eV against a measured 8.9 (Afanas'ev and Stesmans, 2000)."], "percent_of_stacks_with_a_gap": 100.0, "channel_gap_ev": 1.231, "values": {"electron_barrier_ev": 3.045, "hole_barrier_ev": 4.17, "insulator_gap_ev": 8.446, "density_g_cm3": 3.711, "optical_permittivity": 2.463}, "standard_errors_of_sampling": {"electron_barrier_ev": 0.167, "hole_barrier_ev": 0.164, "insulator_gap_ev": 0.144, "density_g_cm3": 0.089, "optical_permittivity": 0.04}, "standard_deviation_between_stacks_ev": 0.434, "with_the_glass_edges_from": {"r2scan": {"electron_barrier_ev": 2.049, "hole_barrier_ev": 2.11}, "hse06": {"electron_barrier_ev": 2.342, "hole_barrier_ev": 2.92}, "dielectric_dependent_pbe0_at_rest": {"electron_barrier_ev": 3.26, "hole_barrier_ev": 4.317}}, "partly_crystallised_but_counted_with_the_rest": {"stacks": "0 of 10", "cells_of_the_glass": "0 of 6"}, "definitions": "The barrier for holes is the channel's valence edge less the insulator's, and that for electrons is the insulator's conduction edge less the channel's. By our own rule, the glass's valence edge passes over one filled level for every 20 anions, which in oxides usually puts it 0.2 to 0.7 eV under the highest, and with nitrogen can put it further. Its conduction edge passes over up to as many empty levels that are spread over fewer than ten atoms.", "run_times": ["r²SCAN and HSE06 on the channel's crystal in our DFT code (8 atoms): 46 s on 16 vCPUs (Intel Xeon).", "melt, quench and vibrations of the glass with PET-MAD, 6 runs (111 atoms): 2,100 to 2,562 s each on 4 vCPUs (AMD EPYC).", "r²SCAN relaxation of the glass in our DFT code, 6 runs (111 atoms): 136 to 384 s each on 16 vCPUs (AMD EPYC, Intel Xeon).", "levels of the glass in our DFT code, once with HSE06 and twice with dielectric-dependent PBE0, 6 runs (111 atoms): 381 to 595 s each on 16 vCPUs (AMD EPYC, Intel Xeon).", "melt and quench of the insulator on the channel with PET-MAD, 10 runs (241 atoms): 856 to 1,447 s each on 16 vCPUs (AMD EPYC, Intel Xeon).", "r²SCAN relaxation of the stack in our DFT code, 10 runs (241 atoms): 224 to 733 s each on 16 vCPUs (AMD EPYC, Intel Xeon)."]}